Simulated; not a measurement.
{"title": "the first reaction of F₂ near the Si–Si dimer bond of (*O)₂(*SiF)SiF, on Si(100)-(2×1), with one F on each dimer atom", "sort": "an etchant's first reaction at a bond", "process": "chemical etching, by neutral molecules or atoms in a vacuum, with no ions, light or solvent", "equation": "the surface + F₂(g) → F (on a further Si51 and a further Si56) + F (on its neighbour Si52), with the surface's Si51–Si56 parted", "notation": "A star marks an atom that is bound to the rest of the solid, a dot a dangling bond, and (g) one molecule or atom in the gas.", "surface": "Si(100)-(2×1), with one F on each dimer atom. An O atom was put into each of two of the reacting atom's bonds to the solid.", "molecules": ["F₂, fluorine"], "method": {"slab": "The slab was cut from the bulk crystal, with 7 atomic layers and an H-capped back. The lowest 2 layers and their H are held. For this record DFT relaxed all but the 32 held atoms of the slab's 82 (Si₅₆H₁₆O₂F₈), in a periodic cell of 10.87 by 10.87 Å at 90° (1.18 nm²) that is 27.5 Å high. The cell's sides and the held atoms' places were set beforehand, with our DFT code, another plane-wave PAW code.", "dft": "Plane-wave PAW DFT in VASP 6.6.1, with a cutoff of 500 eV, a 2×2 mesh of k-points shifted from Γ by 0.5 and 0.5 of a step, Gaussian smearing of 0.01 eV and a dipole correction. Each gas is one molecule in a box, at the same cutoff. The PAW datasets are VASP's F_GW_new, H_GW, O_GW_new and Si, whose projectors are applied in real space on slabs. Structures were converged on r²SCAN+rVV10's own forces, to 0.03 eV/Å unless a doubt says otherwise, by our optimiser, in which a learned potential only chooses the next point. Each energy is then a single point from a fresh start, with its total moment held at a whole number. Where a closed shell on a slab had orbitals that polarise easily, or a narrow gap, a start with opposed moments was tried too, and a triplet if that won, if the gap was narrow or, in r²SCAN+rVV10, if one atom had filled and empty levels close together. A molecule with a small gap was tried at other total moments. Other methods began from r²SCAN+rVV10's moments, and on a slab kept an open shell's total. The lowest state is given, and that search can miss a lower one. The values in HSE06-D3(BJ), rev-vdW-DF2 and RPBE are such single points on r²SCAN+rVV10's structures, and not those methods' own minima or saddles. RPBE has no dispersion term, so can put a state that dispersion binds, as it does a large adsorbed molecule, far too high. Short launches in RPBE start each run, seed its spins, and print the charges of r²SCAN+rVV10's orbitals, which they then hold still. Their energies and forces, of which VASP can warn, aren't used. HSE06's exact exchange is on VASP's coarser grid (PRECFOCK = Fast), which by an estimate puts about 1% of such cases off by 0.02 to 0.05 eV, or over 10% of a small value.", "search": "Paths were searched with the potential PET-MAD (PET-MAD-S 1.6, learned from r²SCAN without spin), with D3(BJ) added. From 3 choices of reacting atoms it relaxed 112 poses with the bonds half made, tried to climb from 19 of them to saddles, and drove the bonds from 10 other starts, and found 10 paths, repeats included. The choices were of these sorts: end on; side on. 5 of the lowest paths were then tried in DFT. The record gives one that runs downhill from the gas if there is one, and otherwise the lowest, preferring those without side reactions. Each saddle has a negative curvature in DFT, and was followed down on both sides. A lower path, or another reaction altogether, may exist. Any barrier between the gas and the path's start wasn't searched for in DFT. Beside those counts, a second search from 40 new starts, with another learned potential, offered DFT no further path. Paths that begin after some other reaction were refused.", "zero_point_terms": "They are harmonic, from the vibrations of 7 atoms at and around the reacting bonds, with all the others held. DFT's are from central differences of 0.03 Å, which soften the turning of an X–H, so that a free H₂'s or HF's reads up to about 200i cm⁻¹. "}, "known_errors": ["Where 17 saddles from the same search were set against experiments, mostly for small molecules on silicon and metals, r²SCAN+rVV10's energy from the gas was off by 0.38 eV on average (70% of their mean size), and too low in 16. Against seven measured activation energies of eliminations from silanes, halodisilanes and germanes in the gas, r²SCAN+rVV10 with zero-point terms was off by 0.18 eV on average (8%), and missed our mark on the changes between like reactions (0.28 eV off, or about 100% of their mean size). On those molecules ωB97M-V (7%) and CCSD(T) (5%) met our marks. The highest step of one atom's removal didn't predict the measured activation energies of eight whole etches of Si and SiO₂, and missed our mark. Three of those, all by halogens or their atoms, had a stage for which no path to a stable product was found, and the other five were off by 0.8 eV on average (about 80%). These checks, and any counts of repeated searches, are from calculations in our DFT code, another code. The quickest 26 of 28 steps that were searched afresh in both codes had the same sort of outcome, though in one a search found only a part of the path. Their r²SCAN+rVV10 barriers and other energies differed by a mean 0.018 eV (under 2%), and by at most 0.05 eV but for two reaction energies (0.13 and 0.28 eV), whose searches probably found different products. The other 2 weren't compared.", "In a random 44 steps with a whole barrier, a harder search from another seed moved that by a mean 0.04 eV (3%), and lowered no highest saddle by over 0.05 eV, but in two it found only a barrier 0.3 or 0.5 eV (5 or 48%) higher. Of eight with a partial or stray path, it lowered one by 1.05 eV (75% of those barriers' mean). Of 11 with no barrier, it gave a saddle in one. ", "Energies are electronic ones, extrapolated to no smearing, with no zero-point, thermal or entropy terms and no spin–orbit coupling. They hold for this slab and coverage, and the slab's size wasn't varied for this case.", "Only this bond was searched, so the etchant may react more easily at another. "], "doubts": ["Some of these results are doubtful; see the notes after them."], "reacting_bonds": {"mechanism_searched": "A search for the cleavage of just this bond found no path from the whole etchant and surface. So this one asked only for one F–F bond's parting beside it, and the equation tells what followed.", "how_the_search_began": "end on", "bonds_to_break": ["F83–F84"], "pairs_that_the_search_drew_together": ["Si52–F83"]}, "outcome": "One saddle was found on the path.", "values": [{"quantity": "barrier", "definition": "The energy of the saddle less that of intermediate 1.", "eV": {"r²SCAN+rVV10": 0.04, "HSE06-D3(BJ)": 0.16, "rev-vdW-DF2": 0.02, "RPBE": 0.13}, "agreement": "The slab's 3 methods with dispersion span 0.14 eV.", "zero_point_term_to_add_eV": {"r²SCAN+rVV10": -0.02}}, {"quantity": "saddle's energy from the gas", "definition": "The energy of the saddle less that of the reactants apart. It's negative where the saddle lies below the gas's level.", "eV": {"r²SCAN+rVV10": -0.12, "HSE06-D3(BJ)": 0.12, "rev-vdW-DF2": -0.08, "RPBE": 0.28}, "agreement": "The slab's 3 methods with dispersion disagree on the sign, and span 0.24 eV, or 200% of r²SCAN+rVV10's value. RPBE, without dispersion, has the opposite sign to r²SCAN+rVV10.", "zero_point_term_to_add_eV": {"r²SCAN+rVV10": 0.0}}, {"quantity": "reverse barrier", "definition": "The energy of the saddle less that of the path's end.", "eV": {"r²SCAN+rVV10": 6.55, "HSE06-D3(BJ)": 6.45, "rev-vdW-DF2": 6.25, "RPBE": 5.88}, "agreement": "The slab's 3 methods with dispersion span 0.30 eV, or 5% of r²SCAN+rVV10's value.", "zero_point_term_to_add_eV": {"r²SCAN+rVV10": -0.05}}, {"quantity": "largest rise", "definition": "Each method's own largest rise from one state to a later one, between the reactants and the products, among the states that it calculated. In r²SCAN+rVV10 it's from intermediate 1 to the saddle.", "eV": {"r²SCAN+rVV10": 0.04, "HSE06-D3(BJ)": 0.16, "rev-vdW-DF2": 0.02, "RPBE": 0.28}, "agreement": "The slab's 3 methods with dispersion span 0.14 eV.", "zero_point_term_to_add_eV": {"r²SCAN+rVV10": -0.02}}, {"quantity": "adsorption energy", "definition": "The energy of intermediate 1 less that of the reactants apart. It's negative where the gas binds, before it reacts. Only places near the reacting sites were searched.", "eV": {"r²SCAN+rVV10": -0.17, "HSE06-D3(BJ)": -0.04, "rev-vdW-DF2": -0.1, "RPBE": 0.15}, "agreement": "The slab's 3 methods with dispersion agree on the sign, and span 0.13 eV, or 76% of r²SCAN+rVV10's value. RPBE, without dispersion, has the opposite sign to r²SCAN+rVV10.", "zero_point_term_to_add_eV": {"r²SCAN+rVV10": 0.02}}, {"quantity": "reaction energy", "definition": "The energy of the path's end less that of the reactants apart. It's negative where the step releases energy. The product is the minimum in which this path ends, and may not be the lowest.", "eV": {"r²SCAN+rVV10": -6.67, "HSE06-D3(BJ)": -6.33, "rev-vdW-DF2": -6.33, "RPBE": -5.6}, "agreement": "The slab's 3 methods with dispersion agree on the sign, and span 0.34 eV, or 5% of r²SCAN+rVV10's value. RPBE, without dispersion, has the same sign as r²SCAN+rVV10.", "zero_point_term_to_add_eV": {"r²SCAN+rVV10": 0.04}}], "rate_constants": {"about": "log₁₀ of rates in s⁻¹ over one saddle at one site, by harmonic transition-state theory. Each takes its method's energies, and r²SCAN+rVV10's quantum vibrations of the atoms that the zero-point terms cover, with those under 50 cm⁻¹ raised to that. The spread is that of the methods with dispersion. It isn't the whole error, since tunnelling, other paths, anharmonic motion and the other atoms' entropy are left out. None is given where a barrier is too low for the theory, or from a molecule that the method binds by under 3kT. They haven't been checked against measurements, and aren't rates of growth or etching.", "tables": [{"of": "From the gas over the saddle. It's for a free site and an ideal gas at 1 Torr, and holds while adsorbed molecules mostly desorb again. None is given where they would mostly fill the site.", "rates": [{"celsius": 25, "log10_per_second": {"r²SCAN+rVV10": null, "HSE06-D3(BJ)": 1.0, "rev-vdW-DF2": 4.3, "RPBE": -1.7}}, {"celsius": 250, "log10_per_second": {"r²SCAN+rVV10": 4.4, "HSE06-D3(BJ)": 2.1, "rev-vdW-DF2": 3.9, "RPBE": 0.5}, "spread_in_decades": 2.3}, {"celsius": 600, "log10_per_second": {"r²SCAN+rVV10": 4.2, "HSE06-D3(BJ)": 2.8, "rev-vdW-DF2": 3.9, "RPBE": 1.9}, "spread_in_decades": 1.4}]}, {"of": "Backwards from the path's end over the saddle. ", "rates": [{"celsius": 25, "log10_per_second": {"r²SCAN+rVV10": -96.4, "HSE06-D3(BJ)": -94.6, "rev-vdW-DF2": -91.2, "RPBE": -85.0}, "spread_in_decades": 5.2}, {"celsius": 250, "log10_per_second": {"r²SCAN+rVV10": -48.8, "HSE06-D3(BJ)": -47.8, "rev-vdW-DF2": -45.9, "RPBE": -42.3}, "spread_in_decades": 2.9}, {"celsius": 600, "log10_per_second": {"r²SCAN+rVV10": -23.5, "HSE06-D3(BJ)": -22.9, "rev-vdW-DF2": -21.8, "RPBE": -19.7}, "spread_in_decades": 1.7}]}]}, "notes": ["Where two minima follow each other on the path, the saddle between them wasn't located. They can differ in conformation or in bonding.", "In the potential, 6 of the 10 paths that were found reached the product with no saddle."], "states": {"about": "All of these are r²SCAN+rVV10's, unless a key names another method. An atom's number is its place in the cell, and a bonded neighbour is any atom within about 1.3 times the sum of the covalent radii, which at a saddle can be a mere contact. Energies count from the surface before the step, with any arriving gas far away. An imaginary wavenumber is from DFT's curvature along a direction that the optimiser's model gave, so its size is roughly a lower limit. A slab's gap and edges are those of the whole thin slab at its k-points, surface states and underside included, so they aren't the material's own. Those points omit Γ, so they can overstate even the slab's gap, and serve only to compare states. Where a molecule has no bound empty level, its LUMO is a state of its box. The dipole is the whole cell's, and is positive where its positive end is on top. Bader's charges are left out where their basins were doubtful, and on a slab with covalent bonds between like atoms, where their signs can mislead. Hirshfeld's are on another scale, and are usually several times smaller. ", "in_order": [{"state": "the surface before the step", "is": "a minimum", "bonded_neighbours_Å": {"Si52": "F76 1.60, Si44 2.36, Si43 2.36, Si49 2.39"}, "hirshfeld_charges_e": {"Si52": 0.19}, "gap_eV": {"r²SCAN+rVV10": 1.55, "HSE06-D3(BJ)": 2.03}, "band_edges_from_the_vacuum_eV": {"r²SCAN+rVV10": {"highest_filled": -6.79, "lowest_empty": -5.24}, "HSE06-D3(BJ)": {"highest_filled": -7.17, "lowest_empty": -5.15}}, "dipole_e_Å": -1.08}, {"state": "the arriving gas", "is": "a molecule of F₂", "lengths_Å": {"F83–F84": 1.4}, "bonded_neighbours_Å": {"F83": "F84 1.40", "F84": "F83 1.40"}, "hirshfeld_charges_e": {"F83": 0.0, "F84": 0.0}, "homo_lumo_gap_eV": {"r²SCAN+rVV10": 4.66, "HSE06-D3(BJ)": 7.13}}, {"state": "the path's start", "is": "a minimum", "energy_eV": -0.12, "lengths_Å": {"F83–F84": 1.4, "Si52–F83": 3.85}}, {"state": "intermediate 1", "is": "a minimum", "energy_eV": -0.17, "lengths_Å": {"F83–F84": 1.41, "Si52–F83": 4.05}, "bonded_neighbours_Å": {"Si52": "F76 1.61, Si44 2.36, Si43 2.36, Si49 2.40", "F83": "F84 1.41", "F84": "F83 1.41"}, "hirshfeld_charges_e": {"Si52": 0.18, "F83": 0.03, "F84": 0.02}, "gap_eV": {"r²SCAN+rVV10": 1.05, "HSE06-D3(BJ)": 2.04}, "dipole_e_Å": -1.04}, {"state": "the saddle", "is": "a saddle", "energy_eV": -0.12, "lengths_Å": {"F83–F84": 1.43, "Si52–F83": 3.19}, "bonded_neighbours_Å": {"Si52": "F76 1.60, Si44 2.36, Si43 2.36, Si49 2.40", "F83": "F84 1.43", "F84": "F83 1.43"}, "hirshfeld_charges_e": {"Si52": 0.18, "F83": 0.04, "F84": 0.02}, "gap_eV": {"r²SCAN+rVV10": 0.34, "HSE06-D3(BJ)": 1.37}, "dipole_e_Å": -1.06}, {"state": "the path's end", "is": "a minimum", "energy_eV": -6.67, "lengths_Å": {"F83–F84": 3.01, "Si52–F83": 4.02}, "bonded_neighbours_Å": {"Si52": "F76 1.61, F84 1.67, Si49 2.39, Si43 2.39, Si44 2.60", "F83": "Si51 1.80, Si56 1.81", "F84": "Si52 1.67"}, "hirshfeld_charges_e": {"Si52": 0.23, "F83": -0.05, "F84": -0.21}, "gap_eV": {"r²SCAN+rVV10": 1.25, "HSE06-D3(BJ)": 1.7}, "dipole_e_Å": -1.14, "other_bonds_since_the_reactants": "Si51–F83, Si52–F84 and Si56–F83 formed, and Si51–Si56 parted"}]}, "structures": {"about": "Positions in Å of the reacting groups and the atoms that hold them, with the vacuum along +z. The minima and saddles are r²SCAN+rVV10's. The slab is periodic in its plane, so two bonded atoms may be printed a cell apart.", "the path's start": "Si43 4.01 1.43 13.74; Si44 6.72 4.15 13.75; Si49 3.44 4.72 15.68; Si51 2.18 0.47 14.91; Si52 5.06 3.08 15.04; Si56 0.37 2.05 14.88; F76 5.71 2.43 16.36; F83 3.10 1.84 18.11; F84 3.46 2.70 19.16", "the saddle": "Si43 4.00 1.42 13.78; Si44 6.72 4.15 13.75; Si49 3.43 4.76 15.68; Si51 2.19 0.42 14.93; Si52 5.05 3.11 15.05; Si56 0.35 2.02 14.91; F76 5.70 2.49 16.38; F83 2.64 2.36 17.00; F84 3.33 2.09 18.22", "the path's end": "Si43 4.11 1.44 13.76; Si44 6.57 4.05 13.83; Si49 3.40 4.75 15.75; Si51 2.51 0.13 14.86; Si52 4.90 2.91 15.47; Si56 -0.04 2.37 14.82; F76 6.24 2.57 16.31; F83 1.24 1.26 15.45; F84 3.88 2.16 16.56"}, "notes_on_the_results": {"doubts": ["By the path's end, Si51–Si56 parted too. The search didn't ask for that, and the energies include it."]}, "run_times": ["relaxations with the learned potential PET-MAD and D3(BJ) (82 atoms): 79 s on 8 vCPUs (AMD EPYC).", "r²SCAN+rVV10 relaxation in VASP, with the learned potential PET-MAD choosing the steps (82 atoms): 546 s on 16 vCPUs (AMD EPYC).", "r²SCAN+rVV10 single point in VASP, after a rough start in RPBE, 13 runs (82 to 84 atoms): 217 to 10,058 s each on 32 vCPUs (AMD EPYC, Intel Xeon).", "search for the step's paths with the learned potential PET-MAD and D3(BJ), 2 runs (84 atoms): 2,179 to 4,896 s each on 16 vCPUs (AMD EPYC).", "starts for a second search with the learned potential PET-MAD and D3(BJ), 2 runs (84 atoms): 171 to 272 s each on 8 vCPUs (AMD EPYC, Intel Xeon).", "searches for saddles and their ends with a learned potential, and not DFT, 2 runs (84 atoms): 207 to 243 s each on one shared H100.", "search for the lowest product with the learned potential PET-MAD and D3(BJ) (84 atoms): 214 s on 16 vCPUs (AMD EPYC).", "r²SCAN+rVV10 relaxation in VASP, with the learned potential PET-MAD choosing the steps, 8 runs (82 to 84 atoms): 306 to 1,122 s each on 32 vCPUs (AMD EPYC, Intel Xeon).", "r²SCAN+rVV10 relaxation of a molecule in VASP, with the learned potential PET-MAD choosing the steps (2 atoms): 123 s on 8 vCPUs (AMD EPYC).", "r²SCAN+rVV10 single point of a molecule in VASP, after a rough start in RPBE (2 atoms): 95 s on 8 vCPUs (AMD EPYC).", "rev-vdW-DF2 single point of a molecule in VASP, after a rough start in RPBE (2 atoms): 82 s on 8 vCPUs (AMD EPYC).", "RPBE single point of a molecule in VASP, after a rough start in RPBE (2 atoms): 48 s on 8 vCPUs (AMD EPYC).", "HSE06-D3(BJ) single point of a molecule in VASP, after a rough start in RPBE (2 atoms): 30 s on 8 vCPUs (AMD EPYC).", "rev-vdW-DF2 single point in VASP, after a rough start in RPBE, 6 runs (82 to 84 atoms): 255 to 3,051 s each on 16 vCPUs (AMD EPYC, Intel Xeon).", "RPBE single point in VASP, after a rough start in RPBE, 6 runs (82 to 84 atoms): 210 to 2,293 s each on 16 vCPUs (AMD EPYC, Intel Xeon).", "HSE06-D3(BJ) single point in VASP, after a rough start in RPBE, 6 runs (82 to 84 atoms): 536 to 1,365 s each on 32 vCPUs (AMD EPYC, Intel Xeon).", "r²SCAN+rVV10 force constants by finite differences in VASP, 6 runs (82 to 84 atoms): 2,970 to 8,637 s each on 32 vCPUs (AMD EPYC, Intel Xeon).", "r²SCAN+rVV10 force constants by finite differences in VASP (2 atoms): 323 s on 8 vCPUs (AMD EPYC).", "r²SCAN+rVV10 search for saddles and their ends in VASP, with the learned potential PET-MAD choosing the steps (84 atoms): 21,446 s on 32 vCPUs (Intel Xeon).", "search for open lines to the bond with the learned potential PET-MAD and D3(BJ) (84 atoms): 381 s on 16 vCPUs (Intel Xeon).", "search for an intact product with the learned potential PET-MAD and D3(BJ) (84 atoms): 319 s on 16 vCPUs (Intel Xeon)."]}